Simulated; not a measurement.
{"formula": "RbCaScF6", "space_group": "Imma", "property": "refractive index and optical absorption", "method": {"name": "r²SCAN by independent particles, moved to HSE06's gap, without excitons, local fields, phonons or spin–orbit coupling", "program": "dft", "known_error": "In our tests on 54 crystals with direct gaps over 1.2 eV, it missed the refractive index measured below the gap by 3% on average, while Abbe numbers were about a quarter too high, and absorption near the edge was often only half the measured."}, "notes": ["The onsets rest on HSE06's gap, which is too narrow in such halides, and leave out excitons, which lower a real edge and so take back part of that error. In our tests on five, that gap lay from 1.5 eV under the measured edge of absorption to 0.3 above it.", "The remaining notes are on the crystal's structure and ground state.", "The gap of a halide in r²SCAN is typically 25 to 35% too narrow, by our tests."], "structure": {"cell": {"a": 7.771, "b": 7.867, "c": 11.168}, "sites": [["Rb", "4e", 0, 0.25, 0.5934], ["Ca", "4c", 0.25, 0.25, 0.25], ["Sc", "4a", 0, 0, 0], ["F", "4e", 0, 0.25, 0.3444], ["F", "4e", 0, 0.25, 0.9575], ["F", "16j", 0.1845, 0.0377, 0.122]], "relaxed_in": "r²SCAN", "starting_structure": "a calculated one from the Alexandria database"}, "values": {"refractive_index_at_long_wavelengths": 1.39, "electronic_permittivity": 1.94, "refractive_index_at_589_nm": 1.4, "refractive_index_at_589_nm_by_polarisation": {"along a": 1.41, "along b": 1.39, "along c": 1.4}, "birefringence_at_long_wavelengths": 0.012, "birefringence_at_589_nm": 0.012, "abbe_number": 82, "onset_of_direct_absorption_at_1_per_μm_eV": 8.34, "onset_above_band_gap_eV": 0.24, "onset_of_direct_absorption_at_10_per_μm_eV": 8.96, "direct_absorption_at_589_nm_per_μm": 0, "efficiency_of_an_ideal_solar_cell_0.5_μm_thick_by_direct_absorption_percent": 0.0}, "ground_state": {"method": "r²SCAN", "program": "dft", "energy_above_hull_meV_per_atom": 73, "magnetic_order": "none"}, "notes_on_the_results": {"notes": ["Every transition is moved up by 1.24 eV, which makes the least direct gap 8.12 eV, as in HSE06. The band gap in HSE06 is 8.09 eV, and without phonons nothing is absorbed between the two.", "The transition across r²SCAN's least direct gap, at Γ, is weak: its Kane energy 2|p|²/m is 0.39 eV, as a mean over polarisations (1.2 along a, 0.00 along b and 0.00 along c). The first transition at that point whose mean Kane energy is 1 eV or more lies 0.77 eV higher.", "Some polarisation reaches 1 per μm at 8.20 eV, and at 8.38 eV all of them do, a spread of 0.17 eV. By axis, it is first reached at 8.20 eV along a, 8.28 eV along b and 8.38 eV along c.", "Up to 15 eV, the mean ε₂, smoothed by 0.1 eV, has peaks of 1.8 at 9.8 eV, 2.4 at 12.3 eV and 1.1 at 14.5 eV."]}, "run_times": {"this_property": ["HSE06 single point with band energies (18 atoms, 16 k-points, bands at 4 k-points): 21 s on 16 vCPUs (Intel Xeon).", "r²SCAN single point with independent-particle optics (18 atoms, 48 k-points, 169 bands, k·p interpolation between the k-points): 2.3 min on 4 vCPUs (Intel Xeon).", "r²SCAN single point with independent-particle optics (18 atoms, 48 k-points, 1 k-point for the optics, 69 empty bands): 46 s on 4 vCPUs (Intel Xeon).", "Together these used 18 vCPU-minutes."]}}